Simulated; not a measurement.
{"formula": "La3InSe6", "space_group": "Cmc2_1", "property": "band gap under pressure", "method": {"name": "r²SCAN+rVV10, from cells of slightly less and more volume with the shape and atoms relaxed, at 0 K", "program": "dft", "known_error": "In our tests of r²SCAN on nine mostly stiff crystals without moments, the gap's dE/d ln V was on average 1.0 eV from the measured one and its dE/dP 7 meV per GPa, though a soft crystal's error per GPa can be many times that."}, "notes": ["The remaining notes are on the crystal's structure and ground state.", "The gap in r²SCAN+rVV10 is typically 20 to 30% too narrow, by our tests."], "caution": "The crystal's structure or ground state is in some doubt; see the notes after the results.", "structure": {"cell": {"a": 11.665, "b": 14.487, "c": 7.104}, "sites": [["La", "4a", 0, 0.0991, 0], ["La", "8b", 0.1852, 0.4011, 0.0869], ["In", "4a", 0, 0.3006, 0.6232], ["Se", "4a", 0, 0.2793, 0.2651], ["Se", "4a", 0, 0.4656, 0.7785], ["Se", "8b", 0.1617, 0.0293, 0.2925], ["Se", "8b", 0.1713, 0.2331, 0.8114]], "relaxed_in": "r²SCAN+rVV10", "starting_structure": "a calculated one from the Open Quantum Materials Database"}, "values": {"gap_slope_with_pressure_meV_per_GPa": -25.2, "gap_slope_with_log_volume_eV": 1.3, "least_direct_gap_slope_with_log_volume_eV": 1.49, "hydrostatic_bulk_modulus_GPa": 51.5}, "ground_state": {"method": "r²SCAN+rVV10", "program": "dft", "energy_above_hull_meV_per_atom": 29, "band_gap_eV": 2.09, "magnetic_order": "none"}, "notes_on_the_results": {"notes": ["With 2% less and more volume (steps of 0.02 in ln V), and the shape and atoms relaxed, the pressure changes by +1.07 and −0.99 GPa, which is a bulk modulus of 51.5 GPa. Each 1% of volume changes a by 0.30%, b by 0.42% and c by 0.28%.", "The r²SCAN+rVV10 gap changes by −28 meV when squeezed and by +24 meV when stretched, so dE/d ln V is 1.30 eV and dE/dP is −25.2 meV per GPa.", "The least direct gap changes by −32 meV when squeezed and by +28 meV when stretched, so its dE/d ln V is 1.49 eV and its dE/dP is −29.0 meV per GPa.", "The remaining notes are on the crystal's structure and ground state.", "The crystal lies 29 meV per atom above another structure of this formula, one built by analogy with a form of Pr₃InSe₆, in space group Pnnm."]}, "run_times": {"this_property": ["r²SCAN+rVV10 relaxation in a fixed cell, 6 runs (20 atoms, 64 k-points): from 29 s (3 steps) to 60 s (5 steps) on 16 vCPUs (AMD EPYC), summing to 4.4 min.", "r²SCAN+rVV10 single point with band energies, 3 runs (20 atoms, 16 k-points): from 19 s (bands at 31 k-points) to 26 s (bands at 34 k-points) on 16 vCPUs (AMD EPYC), summing to 66 s.", "Together these used 87 vCPU-minutes."]}}